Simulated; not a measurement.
{"film": "organosilicate glass (SiCOH) with one methyl group to each Si", "gas": "CO", "method": "Plane-wave PAW DFT in VASP 6.6.1, at Γ, in fixed periodic cells with one neutral molecule or atom of the gas. The learned potential PET-MAD-S 1.6, with D3, proposed the sites and paths, and chose the optimiser's steps. Any structure here was then relaxed on r²SCAN+rVV10's own forces, with a cutoff of 400 eV and VASP's standard PAW datasets for most non-metals. Those settings also gave the vibrations, and leave multiple bonds such as N₂'s about 1% too long. Energies are single points at those structures, with more accurate datasets and a cutoff of 600 eV, in r²SCAN+rVV10, rev-vdW-DF2, PBE0-D3(BJ) and r²SCAN. The last lacks long-range dispersion, and any of them may prefer another site or path than the first's. Spin is assumed to be absent. Energies have no zero-point or thermal term, unless they say so.", "cells": "The film is modelled by 5 periodic cells, with no surface, which were chosen from 12 for a low energy and a wide gap. Each was built from chosen groups, with no dangling bond, by Wooten, Winer and Weaire's bond switching on our own rough springs, at a chosen 1.3 g/cm³, so its chemistry is assumed, and a deposited film has more defects. The learned potential PET-MAD-S 1.6 then relaxed each, with or without a brief anneal, and kept whichever of 70 or more local disturbances lowered it, and r²SCAN+rVV10 relaxed it to zero stress. This case tried 5 of them, with their atoms relaxed again in VASP.", "check_against_measurements": "This case has no verdict of its own. r²SCAN+rVV10's medians, with zero-point energy, were compared with measurements by marks that were set beforehand. Plain, melt-quenched amorphous SiO₂ passes, against silica glass. For He, Ne, H₂, O₂, Ar and N₂ the barriers to diffusion are off by 0.11 eV (14%) on average, and the permeabilities, at 200 to 1,000 °C, by a factor of 5. With Kr too, the permeabilities' activation energies are off by 0.16 eV (19%). Ar's barriers are too high, and O₂'s and N₂'s too low. SiO₂ of ordinary density that was built by bond switching is too open: its permeabilities are about 30 times too high, and their activation energies just miss their mark of 25%. A looser set of four barriers to diffusion, whose real films may differ from these cells, is off by 44%, and misses its mark of 35%. He's in amorphous ZrSiO₄ is within 1%, and water's is too low by under 10% in SiO₂ and by about a quarter in porous SiCOH, but H₂'s in hydrogenated carbon is six times too high. Against membranes that probably have pores or defects, with no mark, the activation energies of He and H₂ in SiC:H are six to eight times too high, and in the most methylated SiCOH, He's is about 20% too high and CO₂'s a third of the measured one. So a deposited film may pass a gas far more easily than these cells do.", "known_errors": "These are of the barrier to permeation in r²SCAN+rVV10, with percentages of the values' mean size. A case's cells scatter by 0.42 eV (37%) on average, as a standard deviation, so a median of five is itself rough. In cells of 22 films, nearly all of light elements, eight k-points or single points in a second code (our DFT code) each moved it by under 0.01 eV (under 1%) on average. Relaxing at the final settings moved it by 0.02 eV (1%), mostly through one cell that fell by a fifth. In the learned potential, eight copies of the cell with one molecule lowered it by 0.04 eV (3%) on average, and by up to 0.12 eV, in the 20 that converged. A harder search from another seed gave the same value, to 0.03 eV, in 24 of 28 cells, a lower one in two, a higher one in one, and no path in one. ", "film_alone": {"atoms_in_a_cell": {"Si": 22, "C": 22, "O": 33, "H": 66}, "density_g_per_cm3": 1.49, "median_gap_at_Γ_eV": {"r²SCAN+rVV10": 5.89, "rev-vdW-DF2": 5.12, "PBE0-D3(BJ)": 7.6, "r²SCAN": 6.04}}, "definitions": "A cell's path is the lowest that was found on which the gas can go on without end, in any one direction, through the periodic film. A window is a narrow place between two voids, and a top is a maximum of the energy along a path. The barrier to permeation is the highest top's energy minus the free gas's, and is negative where the whole path lies below that. The barrier to diffusion is that top's energy minus the cell's lowest site's, for a gas that has come to equilibrium among the sites. The gas has to stay whole, with no new covalent bond, though it may bind to a metal's ion, and H₂O, NH₃, HF and H₂ to any cation. Nothing here includes pinholes, cracks, grain boundaries, pores wider than a cell or transport after a reaction, any of which can carry far more in a real film. The potential searched the windows, dropping any hop in which the gas reacts, and it alone shows that a path joins up. DFT converged those of its tops that could be the highest, and their rivals, and then relaxed to both sides of the highest. A ring is a loop of the film's bonds at that top. The gas is followed in straight lines from the top to the minima on both sides, and may cross the smallest ring well before or after the top, which counts only if that ring is still whole. A larger ring is also named if one was found around the gas at the top. A top's lowest vibration is taken for the one along the path, and is left out. The gas's vibrations are harmonic, with the film held. One whose force constant is negative or under 0.05 eV/Å² is listed as soft, and is raised to that wherever it's used. The film's strain energy is that of its atoms as they stand, with the gas taken away, minus the relaxed film's. Two of the film's atoms count as bonded up to 0.33 Å beyond their covalent radii's sum, but not a metal to a metal, Si or Ge, nor two cations that only share an edge. A bond is listed as broken or made only if their distance also changes by more than 0.5 Å.", "cells_with_a_value": 4, "doubts": ["Some of these results are doubtful; see the notes after them."], "median_barrier_to_permeation_eV": {"r²SCAN+rVV10": 0.14, "rev-vdW-DF2": 0.23, "PBE0-D3(BJ)": 0.16, "r²SCAN": 0.36}, "methods_with_dispersion_agree_on_that": {"on_the_sign": true, "spread_eV": 0.09, "as_a_percent_of_r²SCAN+rVV10's": 64}, "median_barrier_to_diffusion_eV": {"r²SCAN+rVV10": 0.39, "rev-vdW-DF2": 0.45, "PBE0-D3(BJ)": 0.4, "r²SCAN": 0.4}, "r²SCAN+rVV10's_medians_with_the_gas's_zero-point_energy_eV": {"permeation": 0.17, "diffusion": 0.4}, "rough_permeability": {"about": "By transition-state theory at each cell's highest top alone: (kT/h) × (q_top/q_gas) × exp(−E/kT) × L²/(3V) ÷ RT. E is the barrier to permeation with no zero-point energy, L the path's repeat and V the cell's volume. q_top is the partition function of the gas's vibrations there, less the lowest, and q_gas the free ideal gas's in a unit volume, both from the bottoms of their wells. Every method takes r²SCAN+rVV10's vibrations. For a dilute gas, the flux through a film is this times the difference in pressure, divided by the thickness. It leaves out other paths and tops, tunnelling, the film's own motion and any change in the film on heating. It's therefore uncertain by a power of ten at best, and by many where the barrier is high, the film is cold or the cells differ.", "median_log10_of_mol_per_m_s_Pa": {"25 °C": {"r²SCAN+rVV10": -18.0, "rev-vdW-DF2": -19.5, "PBE0-D3(BJ)": -18.3, "r²SCAN": -21.7}, "200 °C": {"r²SCAN+rVV10": -16.8, "rev-vdW-DF2": -17.8, "PBE0-D3(BJ)": -17.0, "r²SCAN": -19.1}, "400 °C": {"r²SCAN+rVV10": -16.1, "rev-vdW-DF2": -16.8, "PBE0-D3(BJ)": -16.3, "r²SCAN": -17.8}}, "r²SCAN+rVV10's_in_each_cell": {"25 °C": [-18.3, -22.5, -17.6, -16.2], "200 °C": [-17.1, -19.7, -16.5, -15.5], "400 °C": [-16.4, -18.2, -15.9, -15.2]}}, "by_cell": {"cell 1": {"search": "The potential tried 73 windows and relaxed 52 hops among 85 sites, in 32,844 force calls. The path repeats after 12.0 Å. DFT was run at 2 of its 7 tops, and at 3 of rival paths.", "highest_top": {"energy_above_the_free_gas_eV": {"r²SCAN+rVV10": 0.15, "rev-vdW-DF2": 0.22, "PBE0-D3(BJ)": 0.18, "r²SCAN": 0.37}, "r²SCAN+rVV10": {"zero-point_energy_above_the_free_gas's_eV": 0.04, "gas's_wavenumbers_per_cm": [110, 130, 180, 200, 2150], "gas's_bonds_Å": [1.139], "nearest_contacts_Å": "O···H 2.34, C···H 2.48, C···H 2.58, C···H 2.61, C···H 2.64, C···H 2.72", "gas's_Bader_charge": -0.02, "from_its_centre_to_the_untouched_film's_nearest_atom_Å": 1.76, "film's_largest_move_Å": "H 1.24", "film's_strain_energy_eV": 0.23, "film's_bonds_changed": "none", "gas's_atoms_from_its_centre_Å": "O -0.22 0.41 -0.15; C 0.30 -0.54 0.20", "film's_atoms_within_4_Å_of_that_centre": "H 0.49 2.32 1.00; H 1.81 -0.09 -1.84; H -1.31 -2.32 -0.45; H -0.93 -0.10 2.59; H 0.87 -1.57 -2.12; H -2.56 -1.09 -0.71; H 0.29 -1.38 2.70; C 1.52 -0.83 -2.60; C -2.36 -2.06 -0.24; O 3.04 0.48 0.93; H -1.52 2.52 1.34; H -2.46 -1.96 0.84; H -2.70 1.21 -1.45; C -0.31 -0.68 3.29; C 1.40 2.76 1.41; H -2.93 1.56 0.88; Si 2.90 2.07 0.61; O 2.87 2.28 -1.00; O -0.81 0.39 -3.69; H 0.37 0.02 3.79; C -2.58 2.35 1.55; H 1.42 2.59 2.49"}}, "barrier_to_diffusion_eV": {"r²SCAN+rVV10": 0.41, "rev-vdW-DF2": 0.46, "PBE0-D3(BJ)": 0.44, "r²SCAN": 0.42}, "the_step_across_that_top_in_r²SCAN+rVV10": {"gas's_move_Å": 6.1, "film's_largest_move_Å": 1.3, "smallest_ring_found_that_the_gas_passes_through": "our search found none, but can miss a large one", "top_above_the_minima_on_its_two_sides,_at_the_relaxations'_settings_eV": [0.4, 0.18]}}, "cell 2": {"search": "The potential tried 72 windows and relaxed 36 hops among 92 sites, in 34,248 force calls. The path repeats after 11.8 Å. DFT was run at 1 of its 3 tops, and at 5 of rival paths.", "highest_top": {"energy_above_the_free_gas_eV": {"r²SCAN+rVV10": 0.4, "rev-vdW-DF2": 0.55, "PBE0-D3(BJ)": 0.44, "r²SCAN": 0.65}, "r²SCAN+rVV10": {"zero-point_energy_above_the_free_gas's_eV": 0.04, "gas's_wavenumbers_per_cm": [100, 130, 160, 220, 2170], "gas's_bonds_Å": [1.138], "nearest_contacts_Å": "O···H 2.38, O···H 2.45, O···H 2.47, C···H 2.55, C···H 2.59, O···H 2.63", "gas's_Bader_charge": -0.02, "from_its_centre_to_the_untouched_film's_nearest_atom_Å": 1.5, "film's_largest_move_Å": "H 2.09", "film's_strain_energy_eV": 0.44, "film's_bonds_changed": "none", "gas's_atoms_from_its_centre_Å": "O -0.43 -0.07 -0.21; C 0.58 0.10 0.28", "film's_atoms_within_4_Å_of_that_centre": "H 1.13 -0.90 -1.93; H -0.91 -2.32 0.38; H -1.69 2.01 0.07; H -2.15 1.00 1.46; H 2.21 0.50 -1.69; H -1.09 -0.35 2.63; H 1.19 -2.37 1.13; C -1.98 2.02 1.12; C 1.91 -0.28 -2.39; H 2.46 -0.02 1.99; O 0.69 2.27 2.25; H 0.30 -1.38 3.05; H 0.73 3.06 -1.23; H 1.49 -3.03 -0.49; H -3.16 0.72 -1.09; C 1.91 -2.93 0.52; C -1.65 -3.13 0.38; C -0.57 -0.84 3.45; H 2.83 -2.34 0.46; Si -0.77 2.98 2.11; H -2.15 -3.12 -0.60; H 2.78 -0.93 -2.55; H 3.80 0.71 0.49; H -0.54 -2.77 -2.69; H 1.97 3.40 0.00"}}, "barrier_to_diffusion_eV": {"r²SCAN+rVV10": 0.6, "rev-vdW-DF2": 0.73, "PBE0-D3(BJ)": 0.63, "r²SCAN": 0.64}, "the_step_across_that_top_in_r²SCAN+rVV10": {"gas's_move_Å": 6.1, "film's_largest_move_Å": 1.5, "smallest_ring_found_that_the_gas_passes_through": "our search found none, but can miss a large one", "top_above_the_minima_on_its_two_sides,_at_the_relaxations'_settings_eV": [0.64, 0.31]}}, "cell 3": {"search": "The potential tried 73 windows and relaxed 90 hops among 99 sites, in 49,851 force calls. The path repeats after 11.9 Å. DFT was run at 3 of its 3 tops, and at 13 of rival paths.", "highest_top": {"energy_above_the_free_gas_eV": {"r²SCAN+rVV10": 0.12, "rev-vdW-DF2": 0.23, "PBE0-D3(BJ)": 0.13, "r²SCAN": 0.34}, "r²SCAN+rVV10": {"it_is": "the highest of a few structures that were relaxed across the path, as no saddle converged near the proposed one", "zero-point_energy_above_the_free_gas's_eV": 0.03, "gas's_wavenumbers_per_cm": [100, 130, 140, 150, 2180], "gas's_bonds_Å": [1.136], "nearest_contacts_Å": "C···H 2.55, C···H 2.58, C···H 2.60, O···H 2.63, O···H 2.65, C···H 2.70", "gas's_Bader_charge": -0.02, "from_its_centre_to_the_untouched_film's_nearest_atom_Å": 1.36, "film's_largest_move_Å": "H 1.77", "film's_strain_energy_eV": 0.25, "film's_bonds_changed": "none", "gas's_atoms_from_its_centre_Å": "O 0.47 -0.10 0.05; C -0.63 0.13 -0.07", "film's_atoms_within_4_Å_of_that_centre": "H 0.74 1.72 1.96; H -0.99 1.38 2.16; H -0.33 2.25 -1.54; H -1.44 -1.00 -2.21; H 0.68 1.17 -2.55; H 0.62 -2.32 -1.66; H 1.46 -2.53 -0.10; H -1.98 -1.82 1.21; H -1.21 -2.72 -0.11; C -0.06 1.58 2.70; C 0.24 2.17 -2.47; O 0.46 -1.20 3.06; C 1.49 -2.77 -1.17; H 2.63 2.22 -0.37; H -1.45 2.99 0.99; C -1.94 -2.79 0.71; O 3.22 -0.55 -1.42; C -1.56 -1.24 -3.27; Si 0.28 0.20 3.86; H 1.06 2.89 -2.42; H -0.57 -1.26 -3.74"}}, "barrier_to_diffusion_eV": {"r²SCAN+rVV10": 0.37, "rev-vdW-DF2": 0.44, "PBE0-D3(BJ)": 0.36, "r²SCAN": 0.37}, "the_step_across_that_top_in_r²SCAN+rVV10": {"gas's_move_Å": 4.7, "film's_largest_move_Å": 2.4, "smallest_ring_found_that_the_gas_passes_through": "our search found none, but can miss a large one", "top_above_the_minima_on_its_two_sides,_at_the_relaxations'_settings_eV": [0.06, 0.38]}}, "cell 4": {"search": "The potential tried 74 windows and relaxed 53 hops among 106 sites, in 28,427 force calls. The path repeats after 12.4 Å. DFT was run at 2 of its 5 tops, and at 4 of rival paths.", "highest_top": {"energy_above_the_free_gas_eV": {"r²SCAN+rVV10": 0.05, "rev-vdW-DF2": 0.12, "PBE0-D3(BJ)": 0.05, "r²SCAN": 0.23}, "r²SCAN+rVV10": {"it_is": "the highest of a few structures that were relaxed across the path, as no saddle converged near the proposed one", "zero-point_energy_above_the_free_gas's_eV": 0.03, "gas's_wavenumbers_per_cm": [70, 110, 130, 190, 2180], "gas's_bonds_Å": [1.136], "nearest_contacts_Å": "C···H 2.43, C···H 2.45, O···H 2.63, O···H 2.77, O···H 2.78, O···H 2.82", "gas's_Bader_charge": -0.02, "from_its_centre_to_the_untouched_film's_nearest_atom_Å": 1.75, "film's_largest_move_Å": "H 1.00", "film's_strain_energy_eV": 0.11, "film's_bonds_changed": "none", "gas's_atoms_from_its_centre_Å": "O 0.39 -0.29 0.00; C -0.52 0.39 0.00", "film's_atoms_within_4_Å_of_that_centre": "H -1.84 -0.88 -1.59; H -0.13 1.94 1.85; H 1.59 1.57 1.65; H 0.21 -0.09 -2.81; H -0.80 -2.12 1.72; H 0.56 1.59 -2.34; H 0.97 -2.14 1.77; C 0.82 1.84 2.38; H 1.88 0.41 -2.46; C 0.93 0.73 -2.90; H -2.50 -2.04 -0.42; C -2.21 -1.90 -1.47; H 0.73 1.01 3.10; C 0.07 -2.76 1.90; H -2.14 -0.91 2.77; O 0.08 -3.56 -0.83; H -1.48 3.00 -1.81; H -3.46 -0.60 1.62; Si -0.99 -3.19 -1.99"}}, "barrier_to_diffusion_eV": {"r²SCAN+rVV10": 0.26, "rev-vdW-DF2": 0.31, "PBE0-D3(BJ)": 0.27, "r²SCAN": 0.26}}}, "notes_on_the_results": {"doubts": ["There is no value in cell 5. r²SCAN+rVV10 was run at 16 of the proposed tops, which left no path whose highest top it had converged.", "A cell with no path may be one of the higher ones, which would leave the medians too low.", "The search in cell 3 stopped at its limit, so a lower path is more likely to have been missed there.", "The relaxations from the two sides of cell 4's highest top ended in about the same place, so DFT hasn't shown what it joins."]}, "run_times": ["r²SCAN+rVV10 relaxation and vibrations of the free gas, in VASP (2 atoms): 667 s on 16 vCPUs (AMD EPYC).", "single points in r²SCAN+rVV10, then rev-vdW-DF2, then r²SCAN, then PBE0-D3(BJ), in VASP, 15 runs (2 to 145 atoms): 187 to 1,635 s each on 16 vCPUs (AMD EPYC, Intel Xeon).", "r²SCAN+rVV10 relaxation of the film alone, in VASP, 12 runs (143 atoms): 229 to 992 s each on 16 vCPUs (AMD EPYC, Intel Xeon).", "the search for sites and paths with the learned potential PET-MAD-S 1.6, 5 runs (145 atoms): 5,686 to 10,713 s each on 16 vCPUs (AMD EPYC).", "r²SCAN+rVV10 relaxation of the gas at a site, in VASP, 20 runs (145 atoms): 213 to 910 s each on 16 vCPUs (AMD EPYC, Intel Xeon).", "r²SCAN+rVV10 search for the saddle at a top, in VASP, 49 runs (145 atoms): 405 to 2,328 s each on 16 vCPUs (AMD EPYC, Intel Xeon).", "r²SCAN+rVV10 relaxations from both sides of the highest top, in VASP, 4 runs (145 atoms): 1,151 to 2,046 s each on 16 vCPUs (AMD EPYC, Intel Xeon).", "single points in r²SCAN+rVV10, in VASP, 9 runs (143 atoms): 237 to 454 s each on 16 vCPUs (AMD EPYC, Intel Xeon).", "r²SCAN+rVV10 vibrations of the gas in the held film, in VASP, 9 runs (145 atoms): 645 to 916 s each on 16 vCPUs (AMD EPYC, Intel Xeon)."]}